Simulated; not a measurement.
{"formula": "In8Ga3Sn4", "space_group": "P-4m2", "property": "relaxed structure and formation energy", "method": {"name": "r²SCAN", "program": "dft", "known_error": "On alloys and other crystals with few anions or none in our tests, it missed measured formation enthalpies by 0.05 eV per atom and volumes by 1.5% on average. Its competing phases and elements may have used any of our builds. Put on one zero, their energies agreed within 0.13 meV per atom in nine of ten, but about one magnetic run in fifty ended in another state."}, "notes": ["DFT took every step of the relaxation. No distortion of lower symmetry was looked for, except any that an order of spins or orbitals brings, so the crystal may be unstable against one.", "The values with spin–orbit coupling rest on a further run, with no atom moved. All the others leave it out.", "The hull is built from a list of measured and predicted phases of these elements, in the same method. Most of those were relaxed by a learned potential and then loosely by DFT, which in a few left the potential's cell as it was.", "The states at the Fermi level are averaged over about 0.1 eV.", "A label such as In1 counts that element's sites, in the structure's order.", "The formation energy is relative to tetragonal In, α-Ga and grey Sn.", "Our list of phases has no other structure of this formula, so none was compared.", "r²SCAN puts grey tin, the reference for Sn, about 0.1 eV per atom too far below white tin, the metal (against the real difference in Mehl et al., arXiv:2010.07168). So a metal's formation energy can be about 0.1 eV too high for each Sn atom, as our fit to measured intermetallics also finds, with a wide scatter. That changes its energy above the hull only where elemental Sn is a competing phase."], "caution": "Some of these results are doubtful; see the notes after them.", "values": {"formation_energy_eV_per_atom": 0.098, "energy_above_hull_meV_per_atom": 98, "cohesive_energy_eV_per_atom": 2.62, "band_gap_eV": 0.0, "states_at_fermi_level_per_eV_per_atom": 0.42, "unenhanced_sommerfeld_coefficient_mJ_per_K2_per_mol_of_atoms": 0.99, "density_g_per_cm3": 6.95, "volume_Å3_per_atom": 25.52, "magnetic_order": "none", "formation_energy_with_spin_orbit_eV_per_atom": 0.1, "band_gap_with_spin_orbit_eV": 0.0, "states_at_fermi_level_with_spin_orbit_per_eV_per_atom": 0.42, "dimensions_of_bonding": 3, "is_polar": false, "nearest_neighbours_Å": {"Ga–Sn": 2.96, "In–Ga": 2.96, "In–In": 3.27}, "neighbours": {"In1 and In2": "4 Sn at 3.30 to 3.61 Å and 8 In at 3.27 to 3.45 Å [cuboctahedron]", "In3": "4 Ga at 3.16 Å, 4 In (2 at 3.27 and 2 at 3.42 Å) and 4 Sn at 3.31 Å [cuboctahedron]", "In4": "2 Ga at 2.96 Å (104° apart), 4 In (2 at 3.30 and 2 at 3.45 Å) and 5 Sn (4 at 3.31 and 1 at 3.63 Å)", "Ga1 and Ga2": "4 Sn at 3.00 Å, 4 In at 3.16 Å and 4 Ga at 3.31 Å [cuboctahedron]", "Ga3": "4 In at 2.96 Å and 4 Sn at 2.96 Å", "Sn1": "2 Ga at 2.96 Å (104° apart) and 9 In at 3.30 to 3.63 Å", "Sn2": "4 Ga at 3.00 Å and 8 In (4 at 3.31, 2 at 3.44 and 2 at 3.61 Å)"}, "lowest_mixture_of_other_formulas": [{"formula": "In", "share_of_atoms": 0.533}, {"formula": "Sn", "share_of_atoms": 0.267}, {"formula": "Ga", "share_of_atoms": 0.2}], "energy_above_that_mixture_meV_per_atom": 98, "lower_form_from_a_second_start": {"space_group": "P-4m2", "cell": {"a": 4.413, "c": 19.936}, "sites": [["In", "2e", 0, 0, 0.2688], ["In", "2f", 0.5, 0.5, 0.2642], ["In", "2g", 0, 0.5, 0.141], ["In", "2g", 0, 0.5, 0.6034], ["Ga", "1a", 0, 0, 0], ["Ga", "1b", 0.5, 0.5, 0], ["Ga", "1c", 0.5, 0.5, 0.5], ["Sn", "2g", 0, 0.5, 0.4034], ["Sn", "2g", 0, 0.5, 0.9025]]}}, "structure": {"cell": {"a": 4.675, "c": 17.518}, "sites": [["In", "2e", 0, 0, 0.2639], ["In", "2f", 0.5, 0.5, 0.2514], ["In", "2g", 0, 0.5, 0.121], ["In", "2g", 0, 0.5, 0.6034], ["Ga", "1a", 0, 0, 0], ["Ga", "1b", 0.5, 0.5, 0], ["Ga", "1c", 0.5, 0.5, 0.5], ["Sn", "2g", 0, 0.5, 0.3965], ["Sn", "2g", 0, 0.5, 0.893]], "relaxed_in": "r²SCAN", "before_relaxation": {"source": "a calculated one from the Alexandria database", "space_group": "P-4m2", "cell": {"a": 4.917, "c": 16.367}, "sites": [["In", "2e", 0, 0, 0.2582], ["In", "2f", 0.5, 0.5, 0.2509], ["In", "2g", 0, 0.5, 0.1171], ["In", "2g", 0, 0.5, 0.6054], ["Ga", "1a", 0, 0, 0], ["Ga", "1b", 0.5, 0.5, 0], ["Ga", "1c", 0.5, 0.5, 0.5], ["Sn", "2g", 0, 0.5, 0.3917], ["Sn", "2g", 0, 0.5, 0.8883]]}}, "notes_on_the_results": {"notes": ["Started from a learned potential's guess instead, DFT relaxes the crystal into another form, with space group P-4m2 and 25.88 Å³ per atom, which is 4 meV per atom lower.", "Neighbours in that form: In1 and In2 have 8 In at 3.12 to 3.44 Å and 2 Sn at 3.48 to 3.55 Å. In3 has 4 Sn at 3.24 Å and 4 In (2 at 3.30 and 2 at 3.37 Å). In4 has 2 Ga at 3.02 Å, 4 Sn at 3.12 Å and 4 In (2 at 3.37 and 2 at 3.44 Å). Ga1 and Ga2 have 4 Sn at 2.94 Å and 4 Ga at 3.12 Å. Ga3 has 4 Sn at 2.93 Å and 4 In at 3.02 Å. Sn1 has 2 Ga at 2.93 Å and 8 In (4 at 3.12, 2 at 3.48 and 2 at 3.55 Å). Sn2 has 4 Ga at 2.94 Å and 4 In at 3.24 Å.", "The other values and the later notes are of the crystal, and not of that form.", "No lower state came from starting with parallel or opposed spins."]}, "run_times": {"relaxation_and_ground_state": ["The learned potential PET-MAD, first guess at the structure, which DFT may not use (15 atoms): 14 s on 4 vCPUs (AMD EPYC).", "r²SCAN single point, 12 runs (15 atoms): from 10 s (98 k-points, light settings) to 42 s (98 k-points, spin-polarised, light settings) on 4 vCPUs (AMD EPYC), summing to 4.8 min.", "r²SCAN single point, 8 runs (spin-polarised, light settings): from 14 s (15 atoms, 98 k-points) to 26 s (30 atoms, 50 k-points) on 16 vCPUs (AMD EPYC), summing to 2.6 min.", "r²SCAN relaxation, 4 runs (15 atoms): from 23 s (256 k-points, 5 steps) to 49 s (256 k-points, 8 steps) on 16 vCPUs (AMD EPYC), summing to 2.0 min.", "r²SCAN relaxation, 2 runs (15 atoms, 36 k-points): 10 s (3 steps) and 30 s (6 steps) on 4 vCPUs (AMD EPYC).", "r²SCAN single point with band energies (15 atoms, 144 k-points, bands at 85 k-points): 23 s on 16 vCPUs (AMD EPYC).", "r²SCAN single point with density of states (15 atoms, 50 k-points, 400-point k-mesh for the density of states): 14 s on 16 vCPUs (AMD EPYC).", "r²SCAN+SOC single point with density of states (15 atoms, 50 k-points, 400-point k-mesh for the density of states): 42 s on 16 vCPUs (AMD EPYC).", "Together these used 2.0 vCPU-hours."]}}